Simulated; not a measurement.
{"formula": "PbCuAsS3", "space_group": "Pmn2_1", "property": "the band gap in the modified Becke–Johnson potential, a semilocal stand-in for a hybrid", "method": {"name": "the mBJ potential, starting from the crystal as relaxed in r²SCAN", "program": "VASP 6.6.1", "run_in": "mBJ", "in_general": "Tran and Blaha's potential (2009) is made for gaps. It is self-consistent on the ground state's structure and magnetic order, without spin–orbit coupling. In our tests against measured gaps, it erred by 0.2 eV without bias for 29 common s–p semiconductors, where r²SCAN was 0.55 too low. mBJ averaged 0.7 too low for wide-gap insulators, 0.4 for empty d shells and 1.3 for copper(I). Open d shells can be far off. VASP gives the potential and its levels, and our own scripts find the band edges.", "caveats": ["The authors of mBJ fitted its two parameters to the measured band gaps of 23 solids, and this crystal may have been among them."]}, "values": {"band_gap_in_mBJ_in_eV": 1.22, "excess_of_the_least_direct_gap_over_the_band_gap_in_mBJ_in_eV": 0}, "structure": {"cell": {"a": 7.615, "b": 8.148, "c": 8.954}, "sites": [["Pb", "2a", 0, 0.0485, 0], ["Pb", "2a", 0, 0.419, 0.308], ["Cu", "4b", 0.239, 0.226, 0.7304], ["As", "2a", 0, -0.0002, 0.4667], ["As", "2a", 0, 0.5671, 0.8814], ["S", "2a", 0, 0.2472, 0.5828], ["S", "2a", 0, 0.7177, 0.1], ["S", "4b", 0.2249, 0.0467, 0.3039], ["S", "4b", 0.2279, 0.3953, 0.9373]], "relaxed_in": "r²SCAN", "starting_structure": "a measured one from the Crystallography Open Database"}, "notes_on_the_results": {"notes": ["Band gap in mBJ, by VASP, on the structure that r²SCAN gave: 1.22 eV, direct, at Γ.", "The potential's strength c, which follows from the cell's mean of |∇ρ|/ρ, is 1.26. Becke and Johnson's own potential has c = 1.", "Band gap in r²SCAN itself, by our DFT code in the ground state: 1.05 eV, indirect, from Γ to a point near k = (0, 0.18, 0). Here k is in the reciprocal axes of the conventional cell."]}, "run_times": {"this_calculation": ["VASP, mBJ ground state and band-edge search (24 atoms, 3×3×3 k-mesh): 19 min on 16 vCPUs (Intel Xeon)."]}}